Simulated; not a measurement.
{"material": "amorphous Sr₀.₇Zr₀.₃O₁.₃ on monolayer WS₂", "family": "amorphous insulators on monolayer channels", "design": {"channel": "WS2", "host": "Sr", "guest": "Zr", "share": 0.3, "nitrogen": 0}, "what": "one periodic stack of amorphous Sr₀.₇Zr₀.₃O₁.₃ and monolayer WS₂, with two interfaces", "formula": "Sr33W12Zr14H8O65S24", "method": "A stack is periodic, with one perfect trigonal prismatic sheet of 12 formula units between the two faces of a film of the insulator. The film was melted and quenched alone by the learned potential PET-MAD, with every mass set to 25 u, and four hydrogens on each face, which extra anions balance (two H₂O in an oxide). Restraints kept it within 21 Å, the anions apart, and each hydrogen on an anion near its face. That potential, with D3's dispersion, laid the sheet on the film and set the stack's height. Then r²SCAN+rVV10 relaxed its atoms for up to about eight steps at Γ, and r²SCAN at one other k-point lined up the sheet and the film's middle by the potentials at their atoms. The insulator's edges are medians over 6 cells of the glass alone, which PET-MAD quenched and r²SCAN relaxed. They are from PBE0 with 1/ε∞ of exact exchange, in one snapshot of PET-MAD's zero-point and 300 K vibrations. The sheet is cut from the 2H crystal, as r²SCAN+rVV10 relaxes that. Its edges are the free sheet's in HSE06, each moved as spin–orbit coupling moves r²SCAN's. The code is our DFT code, but for the crystal, the spin–orbit shifts and the glass's ε∞, which are VASP's.", "check_against_measurements": {"summary": "This method failed its check, against 20 barriers for holes by photoemission on MoS₂ and WS₂ of one or more layers. A change of insulator was 1.31 eV off (root mean square), where 0.5 was allowed and predicting no change gives 1.28. The values were 1.0 eV off, and the worst, one each of TiO₂ and ZnO, 2.5 eV. Three changes of channel on silica were 0.95 eV off, against 0.57. Six conduction edges by internal photoemission were from 0.4 eV too low to 1.4 eV too high. These figures are from before hydrogen was tethered to the anions in the melt. The channel's gap, which the barrier for electrons subtracts, is unchecked, as are the density, the permittivity and the bonds.", "properties": {}}, "caveats": ["The barriers rest on the dipoles of the film's faces, which the potential and the assumed amount of hydrogen set, and the standard errors leave that out. The potential feels no long-range field, and nothing keeps a film unpolarised. So a stack's barriers are for the film's middle, between faces whose own can differ by 2 eV. An insulator that is grown on a sheet may meet it quite differently, and its screening of the sheet's gap isn't included.", "A stack has a gap if r²SCAN gives it over 0.3 eV at its one k-point. The others are averaged in, and the mean is unsound if they are the majority.", "By our own rule, a cell is partly crystallised if its cations' strongest Bragg peak is over half a perfect crystal's. Glassy ones have 0.15 to 0.4 of it, and some lie between.", "The hybrid's gaps of these glasses can miss those of real films by about 2 eV either way. Silica's is 9.9 eV against a measured 8.9 (Afanas'ev and Stesmans, 2000).", "The quick quench leaves defects in some films, such as molecules of water, or silicon with under four anions."], "this_stack": {"electron_barrier_ev": 3.047, "hole_barrier_ev": -0.052, "r2scan_gap_at_one_k_point_ev": 0.904}, "mean_of_all_stacks": {"electron_barrier_ev": 3.346, "hole_barrier_ev": -0.35, "percent_with_a_gap": 86.667}, "partly_crystallised": false, "strongest_bragg_peak_of_the_cations": 0.388, "closest_pair_across_without_hydrogen": {"atoms": "S–O", "angstrom": 2.99}, "hydrogens_on_no_anion": 0, "oxygens_with_two_or_more_hydrogens": 0, "quench_ps": 15.0, "structure_from_learned_potential": {"lattice_angstrom": [[10.97, 0.0, 0.0], [-5.485, 9.5, 0.0], [0.0, 0.0, 26.402]], "sites_fractional": [["W", 0.1256, 0.6281, 0.0598], ["S", 0.7927, 0.2942, 0.003], ["S", 0.7931, 0.2957, 0.1208], ["W", 0.2924, 0.9615, 0.0602], ["S", 0.9575, 0.6271, 0.001], ["S", 0.9592, 0.63, 0.1186], ["W", 0.1259, 0.1283, 0.0598], ["S", 0.7915, 0.7944, 0.0017], ["S", 0.7945, 0.7961, 0.1203], ["W", 0.2932, 0.4632, 0.0606], ["S", 0.9585, 0.1286, 0.0015], ["S", 0.9611, 0.1291, 0.1199], ["W", 0.4594, 0.7951, 0.0612], ["S", 0.1259, 0.461, 0.0014], ["S", 0.1268, 0.4636, 0.1197], ["W", 0.4575, 0.2935, 0.0612], ["S", 0.1273, 0.9625, 0.0005], ["S", 0.1271, 0.9629, 0.1192], ["W", 0.626, 0.6295, 0.062], ["S", 0.2935, 0.2966, 0.0012], ["S", 0.2903, 0.2953, 0.1188], ["W", 0.7929, 0.9619, 0.0611], ["S", 0.4613, 0.6296, 0.002], ["S", 0.4585, 0.6291, 0.1206], ["W", 0.6263, 0.128, 0.0616], ["S", 0.2939, 0.7951, 0.0011], ["S", 0.2903, 0.7942, 0.119], ["W", 0.7929, 0.4611, 0.0614], ["S", 0.4607, 0.1289, 0.0018], ["S", 0.458, 0.1267, 0.1199], ["W", 0.96, 0.7965, 0.0601], ["S", 0.6242, 0.4601, 0.0043], ["S", 0.6254, 0.4609, 0.1204], ["W", 0.9598, 0.2955, 0.0612], ["S", 0.6258, 0.9616, 0.0024], ["S", 0.6261, 0.9613, 0.1206], ["Sr", 0.554, 0.1087, 0.6051], ["Sr", 0.2101, 0.8386, 0.4927], ["Sr", 0.0077, 0.4212, 0.2927], ["Sr", 0.7463, 0.6936, 0.4758], ["O", 0.4513, 0.2733, 0.3426], ["Sr", 0.5029, 0.4348, 0.5471], ["O", 0.7016, 0.5033, 0.8152], ["O", 0.7486, 0.7939, 0.8603], ["Zr", 0.9875, 0.7238, 0.3661], ["Sr", 0.7439, 0.7136, 0.7629], ["O", 0.0272, 0.632, 0.6247], ["O", 0.5431, 0.091, 0.6951], ["O", 0.4182, 0.9519, 0.8333], ["O", 0.1282, 0.2001, 0.7063], ["Zr", 0.1933, 0.4411, 0.5158], ["Zr", 0.2399, 0.8068, 0.2607], ["O", 0.3278, 0.9965, 0.2973], ["O", 0.2439, 0.6837, 0.687], ["Sr", 0.3612, 0.38, 0.4134], ["O", 0.7206, 0.8872, 0.3147], ["O", 0.8359, 0.8379, 0.6784], ["O", 0.2916, 0.1075, 0.5011], ["O", 0.5318, 0.7715, 0.7587], ["O", 0.1747, 0.4279, 0.3667], ["O", 0.8191, 0.2668, 0.4626], ["O", 0.4629, 0.4577, 0.8764], ["O", 0.5115, 0.4569, 0.7323], ["O", 0.9798, 0.7813, 0.5125], ["O", 0.6708, 0.0296, 0.8841], ["O", 0.8934, 0.8329, 0.3973], ["O", 0.2922, 0.694, 0.2999], ["O", 0.5036, 0.0916, 0.4037], ["Sr", 0.9386, 0.4799, 0.8412], ["O", 0.1884, 0.9625, 0.735], ["O", 0.108, 0.288, 0.4609], ["Zr", 0.0303, 0.9878, 0.709], ["Zr", 0.4936, 0.3964, 0.8065], ["Zr", 0.2551, 0.7564, 0.6141], ["O", 0.0339, 0.3189, 0.863], ["O", 0.1238, 0.5445, 0.4646], ["Zr", 0.0114, 0.3708, 0.4143], ["O", 0.8883, 0.2129, 0.3635], ["O", 0.4803, 0.5943, 0.3419], ["Zr", 0.2339, 0.3629, 0.8732], ["Sr", 0.5681, 0.2247, 0.4831], ["O", 0.9847, 0.7276, 0.8712], ["Zr", 0.8205, 0.1456, 0.5266], ["Zr", 0.6033, 0.1354, 0.8468], ["O", 0.4629, 0.2042, 0.7984], ["O", 0.2498, 0.6465, 0.5539], ["O", 0.4206, 0.2768, 0.22], ["O", 0.8012, 0.071, 0.601], ["Sr", 0.5389, 0.1595, 0.247], ["Sr", 0.3402, 0.5531, 0.7345], ["Sr", 0.9323, 0.5187, 0.5338], ["O", 0.9451, 0.987, 0.7763], ["Zr", 0.6779, 0.7304, 0.361], ["Sr", 0.3623, 0.2062, 0.7022], ["Sr", 0.2027, 0.9974, 0.8308], ["O", 0.7701, 0.6119, 0.3388], ["O", 0.2954, 0.5838, 0.8924], ["O", 0.0895, 0.0375, 0.626], ["O", 0.4146, 0.8945, 0.2207], ["O", 0.9321, 0.3489, 0.6907], ["Zr", 0.2493, 0.1187, 0.5761], ["Sr", 0.3618, 0.3858, 0.2874], ["O", 0.7598, 0.3582, 0.2761], ["Sr", 0.5204, 0.7781, 0.5358], ["O", 0.1842, 0.1258, 0.3782], ["O", 0.6061, 0.784, 0.4235], ["Sr", 0.7772, 0.5877, 0.633], ["Sr", 0.5124, 0.7882, 0.8551], ["Sr", 0.5222, 0.7635, 0.2554], ["O", 0.6619, 0.6749, 0.5675], ["Sr", 0.0091, 0.2636, 0.7697], ["Sr", 0.3769, 0.8953, 0.7435], ["O", 0.6072, 0.0393, 0.5189], ["O", 0.1653, 0.1579, 0.8821], ["O", 0.9645, 0.5274, 0.3769], ["O", 0.1829, 0.8569, 0.4], ["O", 0.5751, 0.5791, 0.2347], ["O", 0.0945, 0.5275, 0.7697], ["O", 0.2796, 0.3726, 0.8], ["O", 0.9906, 0.3386, 0.5526], ["Sr", 0.6945, 0.3714, 0.3666], ["Sr", 0.0597, 0.0311, 0.4553], ["O", 0.6031, 0.4452, 0.4519], ["Sr", 0.3268, 0.6668, 0.388], ["O", 0.8581, 0.5726, 0.7174], ["O", 0.0694, 0.6189, 0.2235], ["Zr", 0.3319, 0.0693, 0.3656], ["Sr", 0.6572, 0.9261, 0.679], ["Sr", 0.6988, 0.3141, 0.7311], ["O", 0.6867, 0.3211, 0.8949], ["O", 0.4202, 0.2346, 0.6137], ["Sr", 0.6872, 0.034, 0.4099], ["O", 0.8492, 0.9952, 0.4996], ["O", 0.6987, 0.3834, 0.5678], ["Sr", 0.0361, 0.2538, 0.6295], ["O", 0.3909, 0.535, 0.4912], ["O", 0.2318, 0.3032, 0.5646], ["O", 0.0412, 0.7728, 0.2953], ["O", 0.764, 0.2259, 0.7994], ["Sr", 0.9034, 0.0622, 0.8787], ["Zr", 0.0248, 0.5547, 0.7014], ["Sr", 0.878, 0.8908, 0.5803], ["Sr", 0.8113, 0.5835, 0.2489], ["O", 0.4679, 0.8406, 0.6194], ["Sr", 0.9793, 0.0743, 0.3255], ["Sr", 0.7082, 0.5723, 0.901], ["O", 0.2809, 0.9384, 0.585], ["O", 0.0977, 0.2623, 0.2603], ["H", 0.5401, 0.5088, 0.2082], ["H", 0.0864, 0.2359, 0.2251], ["H", 0.3549, 0.2344, 0.1928], ["H", 0.0874, 0.5852, 0.1923], ["H", 0.2322, 0.6029, 0.9115], ["H", 0.8399, 0.8, 0.8574], ["H", 0.0262, 0.7559, 0.9044], ["H", 0.7016, 0.2922, 0.9279]]}, "structure_after_r2scan": {"lattice_angstrom": [[10.97, 0.0, 0.0], [-5.485, 9.5, 0.0], [0.0, 0.0, 26.402]], "sites_fractional": [["W", 0.083, 0.5725, 0.061], ["S", 0.749, 0.2365, 0.0033], ["S", 0.7495, 0.2385, 0.1214], ["W", 0.2499, 0.9055, 0.0615], ["S", 0.9151, 0.5711, 0.0016], ["S", 0.9146, 0.5717, 0.1202], ["W", 0.0826, 0.072, 0.0607], ["S", 0.7488, 0.7398, 0.003], ["S", 0.7512, 0.7403, 0.1213], ["W", 0.2501, 0.4066, 0.0616], ["S", 0.9157, 0.0725, 0.0016], ["S", 0.9171, 0.0724, 0.121], ["W", 0.4165, 0.7386, 0.062], ["S", 0.0833, 0.4055, 0.0019], ["S", 0.0833, 0.4066, 0.1211], ["W", 0.4156, 0.2383, 0.0617], ["S", 0.0836, 0.9056, 0.0015], ["S", 0.0831, 0.9059, 0.1208], ["W", 0.5827, 0.572, 0.0627], ["S", 0.2503, 0.2401, 0.0018], ["S", 0.2475, 0.2379, 0.1201], ["W", 0.7491, 0.9066, 0.0616], ["S", 0.4182, 0.5729, 0.0026], ["S", 0.4157, 0.5718, 0.1219], ["W", 0.5815, 0.0705, 0.0622], ["S", 0.2507, 0.7394, 0.0018], ["S", 0.2497, 0.7389, 0.1206], ["W", 0.7486, 0.4047, 0.0615], ["S", 0.4167, 0.0721, 0.002], ["S", 0.4152, 0.0719, 0.1215], ["W", 0.9169, 0.7393, 0.0612], ["S", 0.5815, 0.4051, 0.0029], ["S", 0.5826, 0.4042, 0.1215], ["W", 0.917, 0.2389, 0.0617], ["S", 0.5816, 0.9049, 0.0022], ["S", 0.5826, 0.9048, 0.1219], ["Sr", 0.5722, 0.1291, 0.6049], ["Sr", 0.2288, 0.861, 0.492], ["Sr", 0.0187, 0.4373, 0.293], ["Sr", 0.7607, 0.7162, 0.4749], ["O", 0.474, 0.2798, 0.3328], ["Sr", 0.5188, 0.4571, 0.5479], ["O", 0.7138, 0.514, 0.8162], ["O", 0.7585, 0.8009, 0.8623], ["Zr", 0.0017, 0.7463, 0.3658], ["Sr", 0.7624, 0.7295, 0.7632], ["O", 0.0436, 0.655, 0.6249], ["O", 0.554, 0.1127, 0.6953], ["O", 0.4288, 0.9619, 0.8325], ["O", 0.1463, 0.2212, 0.7065], ["Zr", 0.2088, 0.4621, 0.5161], ["Zr", 0.2448, 0.817, 0.26], ["O", 0.3527, 0.9972, 0.3008], ["O", 0.2606, 0.6999, 0.6858], ["Sr", 0.3764, 0.4014, 0.4166], ["O", 0.7342, 0.8995, 0.3101], ["O", 0.8531, 0.858, 0.6786], ["O", 0.3092, 0.1318, 0.5007], ["O", 0.548, 0.7857, 0.7588], ["O", 0.1899, 0.4436, 0.3664], ["O", 0.8377, 0.2919, 0.4632], ["O", 0.4714, 0.4657, 0.8772], ["O", 0.529, 0.4706, 0.7319], ["O", 0.9967, 0.8061, 0.5107], ["O", 0.6774, 0.039, 0.8862], ["O", 0.9097, 0.8609, 0.3949], ["O", 0.291, 0.6927, 0.2953], ["O", 0.5171, 0.1143, 0.4064], ["Sr", 0.9493, 0.4962, 0.8388], ["O", 0.2023, 0.9798, 0.7343], ["O", 0.1234, 0.3085, 0.4612], ["Zr", 0.0469, 0.0085, 0.708], ["Zr", 0.5056, 0.4103, 0.8061], ["Zr", 0.2712, 0.7777, 0.6137], ["O", 0.0479, 0.3404, 0.8613], ["O", 0.1408, 0.5653, 0.4635], ["Zr", 0.027, 0.3917, 0.4146], ["O", 0.9001, 0.2332, 0.3639], ["O", 0.4944, 0.6146, 0.3401], ["Zr", 0.2443, 0.376, 0.8718], ["Sr", 0.5878, 0.2498, 0.4848], ["O", 0.9863, 0.7301, 0.8753], ["Zr", 0.8401, 0.168, 0.5267], ["Zr", 0.6126, 0.1443, 0.8466], ["O", 0.4746, 0.2183, 0.8004], ["O", 0.2637, 0.6675, 0.5534], ["O", 0.4109, 0.2895, 0.2175], ["O", 0.8188, 0.0919, 0.6007], ["Sr", 0.5437, 0.191, 0.2538], ["Sr", 0.3588, 0.5679, 0.731], ["Sr", 0.9505, 0.5416, 0.5336], ["O", 0.9627, 0.0073, 0.7768], ["Zr", 0.6921, 0.7515, 0.36], ["Sr", 0.3802, 0.221, 0.7005], ["Sr", 0.2173, 0.0176, 0.8285], ["O", 0.7841, 0.6313, 0.3408], ["O", 0.3086, 0.5925, 0.8979], ["O", 0.1076, 0.0596, 0.6263], ["O", 0.4068, 0.8936, 0.2135], ["O", 0.9477, 0.3692, 0.6905], ["Zr", 0.2666, 0.14, 0.5754], ["Sr", 0.3621, 0.3975, 0.2919], ["O", 0.7734, 0.3824, 0.2753], ["Sr", 0.5369, 0.8005, 0.5357], ["O", 0.2096, 0.1539, 0.3764], ["O", 0.6197, 0.8054, 0.4221], ["Sr", 0.7923, 0.6074, 0.6332], ["Sr", 0.5221, 0.7973, 0.8546], ["Sr", 0.5263, 0.7707, 0.2551], ["O", 0.68, 0.698, 0.5675], ["Sr", 0.0275, 0.288, 0.7672], ["Sr", 0.3913, 0.9091, 0.7422], ["O", 0.6271, 0.0624, 0.5183], ["O", 0.1706, 0.1707, 0.8818], ["O", 0.9836, 0.5509, 0.3754], ["O", 0.1959, 0.8787, 0.3998], ["O", 0.5794, 0.5879, 0.2309], ["O", 0.1104, 0.5488, 0.7691], ["O", 0.295, 0.3914, 0.799], ["O", 0.0077, 0.3613, 0.5529], ["Sr", 0.7108, 0.3915, 0.3676], ["Sr", 0.078, 0.0526, 0.4541], ["O", 0.6165, 0.4655, 0.4501], ["Sr", 0.3369, 0.6857, 0.3851], ["O", 0.8742, 0.5915, 0.7182], ["O", 0.0654, 0.6381, 0.2221], ["Zr", 0.35, 0.0864, 0.3656], ["Sr", 0.675, 0.9435, 0.6784], ["Sr", 0.7158, 0.3319, 0.7321], ["O", 0.6983, 0.3287, 0.8956], ["O", 0.4383, 0.2556, 0.6125], ["Sr", 0.7024, 0.0563, 0.4139], ["O", 0.8667, 0.0169, 0.4989], ["O", 0.7166, 0.4086, 0.567], ["Sr", 0.0538, 0.2743, 0.6293], ["O", 0.4081, 0.5561, 0.4922], ["O", 0.2481, 0.3253, 0.5649], ["O", 0.0551, 0.7998, 0.2951], ["O", 0.774, 0.2288, 0.7993], ["Sr", 0.9081, 0.0741, 0.8661], ["Zr", 0.0413, 0.5753, 0.7004], ["Sr", 0.8976, 0.912, 0.5791], ["Sr", 0.8208, 0.6068, 0.2514], ["O", 0.4843, 0.8628, 0.6195], ["Sr", 0.9899, 0.0912, 0.3268], ["Sr", 0.7129, 0.5716, 0.9022], ["O", 0.2974, 0.9601, 0.5846], ["O", 0.1061, 0.2745, 0.26], ["H", 0.5341, 0.5037, 0.2102], ["H", 0.099, 0.2492, 0.2248], ["H", 0.3209, 0.2264, 0.2028], ["H", 0.0849, 0.5972, 0.1932], ["H", 0.2338, 0.6101, 0.9068], ["H", 0.8497, 0.8056, 0.8626], ["H", 0.0394, 0.7689, 0.906], ["H", 0.7232, 0.2959, 0.9257]]}, "definitions": "The barrier for holes is the channel's valence edge less the insulator's, and that for electrons is the insulator's conduction edge less the channel's. By our own rule, the glass's valence edge passes over one filled level for every 20 anions, which in oxides usually puts it 0.2 to 0.7 eV under the highest, and with nitrogen can put it further. Its conduction edge passes over up to as many empty levels that are spread over fewer than ten atoms.", "run_times": ["r²SCAN and HSE06 on the channel in our DFT code, 2 runs (3 to 12 atoms): 22 to 28 s each on 16 vCPUs (AMD EPYC, Intel Xeon).", "melt, quench and vibrations of the glass with PET-MAD, 6 runs (99 atoms): 1,698 to 3,676 s each on 4 vCPUs (AMD EPYC).", "r²SCAN relaxation of the glass in our DFT code, 6 runs (99 atoms): 137 to 946 s each on 16 vCPUs (AMD EPYC, Intel Xeon).", "levels of the glass in our DFT code, once with HSE06 and twice with dielectric-dependent PBE0, 6 runs (99 atoms): 280 to 644 s each on 16 vCPUs (AMD EPYC, Intel Xeon).", "melt and quench of the film with PET-MAD, 16 runs (120 atoms): 625 to 4,192 s each on 4 vCPUs (AMD EPYC, Intel Xeon).", "relaxation of the sheet on the film with PET-MAD and D3, 16 runs (156 atoms): 292 to 916 s each on 4 vCPUs (AMD EPYC).", "r²SCAN+rVV10 relaxation of the stack in our DFT code, 15 runs (156 atoms): 89 to 146 s each on 16 vCPUs (AMD EPYC, Intel Xeon).", "r²SCAN+rVV10 relaxation of the stack in our DFT code, with no result as it stopped with an error, 2 runs: 159 to 172 s each on 16 vCPUs (AMD EPYC)."]}